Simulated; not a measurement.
{"film": "CoSi2", "face": "CoSi₂(111)", "precursor": "Co(iPr-dad)2", "co_reactants": ["SiCl4", "H2"], "abbreviations": {"iPr-dad": "1,4-diisopropyl-1,4-diazabutadiene, C8H16N2"}, "about": "A calculated cycle of thermal atomic layer deposition (ALD), in growth on one face of the film itself, so it says nothing of nucleation on another material. Its values are calculated, and use a measurement only where they say so. The precursor and the process may never have been tried, and volatility wasn't calculated. * marks an adsorbed species, (g) a gas and (s) a solid. Formulas show which atoms are joined, and no multiple bonds.", "caveat": "In rev-vdW-DF2's tests of this slab with Cl, CO and an adatom, a finer k-mesh than the energies' moved an energy of adsorption by up to 0.02 eV (1.6%), a wider cell (where the site was the same) by 0.01 eV (1.2%), and more held layers by 0.09 eV (7.5%), where the percentages are of those energies' mean size.", "series": ["Thermal ALD on CoSi₂(111) with SiCl4 and then H2, in which the metal's precursor changes", "Thermal ALD on CoSi₂(111) from Co(iPr-dad)2, in which the co-reactant changes", "Thermal ALD from Co(iPr-dad)2 and SiCl4 and then H2, in which the film or its face changes"], "conditions": "Co(iPr-dad)2 at 10 Pa for 2 s, then SiCl4 at 100 Pa for 10 s, then H2 at 100 Pa for 10 s, each followed by 5 s in vacuum.", "method": {"slab": "The slab was cut from the crystal at rev-vdW-DF2's lattice (a = 5.349 Å), and is 10.7 Å thick, with its lowest 50% of atoms held and Si outermost. In rev-vdW-DF2 it had the lowest surface energy of 18 endings of 9 low-index faces that aren't polar, each in its smallest cell, at chemical potentials midway between those of the film's equilibria with its two neighbouring solids.", "dft": "Plane-wave PAW DFT in our DFT code. Each adsorbed fragment and each step was calculated alone on a slab about 11 to 14 Å wide. Learned potentials proposed poses and paths, and rev-vdW-DF2 gave the structures and the adsorbates' harmonic vibrations. r²SCAN+rVV10, optB88-vdW and RPBE are single points on those. optB88-vdW is close kin to rev-vdW-DF2, so their agreement shows little. RPBE has no dispersion, and can leave a molecule unbound on those structures, which acts as a false barrier to its landing, so its kinetics means little for bulky precursors.", "network": "The steps were listed by rule: the loss of each ligand, the scissions of small fragments, chosen transfers of H and of ligands, and the ways to volatile products. A step outside that list may be faster. A metal complex or silane that any of our cycles doses is taken only in the pose in which it lands, even where a step makes it on the face. Some have a form that is lower by 0.2 to about 2 eV, so such a step can be far too slow. A larger ligand breaks down only by the one or two routes that a rough search with the learned potential PET-MAD found easiest, and takes H in one order. That choice matters: for one Ru precursor, adding other cycles' carbon fragments cut the growth 7 to 600 times, and the precursor's own deposition thousands of times.", "rates": "Harmonic transition-state theory, on the adsorbates' own modes less a saddle's lowest, with those under 50 cm⁻¹ raised to that, and ideal gases with their full entropy. There's no tunnelling, and equivalent paths count once. Diffusion and a molecule's landing in its adsorbed state are assumed to have no barrier. An atom joins or leaves a solid, with no barrier, as a bare adatom. On a flat face a lone one usually lies well above the solid, so the last ligand may leave more easily at a real step or island. A metal atom can also do so with one of the face's O, as at a kink, and in a further run with one halogen. Either can give etching, which may or may not be real. Where DFT's layers of a compound film's own elements, or of Al or Zn, gather into islands, atoms also pass straight between those and the solids, which can speed etching as well as growth, though a step's values are a lone adatom's. Other atoms first have to leave theirs.", "simulation": "Our own mean-field rate equations, with 15 sites a nm² and nothing fitted to measurements, ran from the clean face for up to 100 cycles. Residues can go on building up for thousands, so even a growth that isn't marked as still changing may later fall, or stop. By-products never return, one with a metal, Si or B but no C or H leaves no faster than its vapour pressure in that functional allows (where it isn't also a reactant, and the calculated solids and 100 Pa of O2 can make it up; RPBE's is often many powers of ten above the others', and can give false etching), and the face keeps its structure. In a cycle, residues stay on top and block the face, and a solid that their chemical potentials favour is only noted. The precursor was also run by itself, on the steps that all its cycles on this face share, and once more with its metal's carbides, nitrides, oxides and phosphides free to grow and one atomic layer of the film within reach. Any carbon of its own can also become graphite, with no barrier, in a third such run, and in no other. In those three its own O, and its N except on a nitride, are crowded as its other fragments are. No other solid has a surface of its own, so the model can miss the growth of an oxide that ends a real window. The cycles ended sooner only where they repeated exactly, or were very slow to integrate. Any others are marked as still changing if their deposit varied by over 5% plus 0.005 atoms a nm² in the last 30, unless they swing. A swing's mean can depend on the time steps. The metal and each calculated compound of the film's two elements can grow, with no barrier to nucleation or to mixing, though a bare metal atom reaches a compound only through its pure solid, and one atomic layer of the earlier film can react in each cycle, or in the whole of a reactant's run by itself. Many windows rest on that depth. Si or B that nothing takes up stays adsorbed, so its dose limits itself by assumption. Bare foreign adatoms that are under 1e-20 a site name no solid, unless the face also holds islands of them, or bare carbon chains.", "crowding": "A fragment's binding weakens as in DFT's layers of it, or of one with the same two or more atoms other than H, and steeply beyond the densest, which a small cell can make too sharp for a large ligand. Any other, and NH3, is raised by the layer's spreading pressure times its van der Waals footprint, and if it's volatile by at most its binding. Any attraction in DFT's layers is left out, unless single atoms gather into islands. A gas with a calculated vapour pressure counts as volatile above 1e-4 Pa, a sharp switch that can itself start or stop the growth. Only this cycle's own layers lend their curves, so another cycle on this face may crowd the same fragment differently. A molecule that may lie on top of the layer takes almost no room, so one that evaporates slowly can pile up past a layer. A metal complex's saddle is raised as its reactants are, and any other by the mean of its two sides. There are no hydrogen bonds between unlike species, so NH3 and H2O are hindered too much. In 5678 of our rev-vdW-DF2 calculations of a fragment or a saddle in a layer of another, made after this rule was chosen, the mean rise was 0.52 eV, and 0.80 eV by this rule, whose mean error was 0.50 eV (77% of the rises' mean size). 40% of those layers were of O, CO, Cl or F, and 75% on pure metals. A full layer can jam, since a step's products need their whole size in it, which can give a false lack of growth. Growth can be very sensitive to those sizes: making one residue 7% smaller cut one cycle's a hundredfold, and giving fragments that differ only in H their own sizes, in place of one, moved some onsets by over 200 K, in several functionals alike. The model also assumes that H crowds only H, that bare metal atoms crowd only each other, that a co-reactant's own O, N, halogen, Si, B, Al or Zn species crowd only each other (but for O beside a halide or oxide precursor), and that all the rest crowd each other. In DFT's layers those groups do crowd each other. The assumption stands in for a real layer's defects and for reactions on top of it, so the groups' amounts can add up to more than a real face holds. One further run has a single group. Where a layer was calculated in two cells, and its lone fragment binds more strongly in the wider one than in the narrower, that gain is left out, as is any smaller repulsion."}, "checks_against_measurements": ["This model missed our pass mark against published processes (70% of each outcome right, and temperatures within 50 K, better than guessing their median and 75% in order). So did an earlier version, whose cases guided its changes. It ran at its own doses, on flat faces, and is fitted to no case, but wasn't built blind to any. Growth counted, self-limited or not, at any temperature that the paper tried, unless one foreign solid stayed favoured. The figures are rev-vdW-DF2's. Its new cases are too few for a pass. Of 6 processes that grew the metal, it grew it in 3, but all of those are just old cases with one more dose. In 6 that grew an oxide or a nitride, it grew no metal, but nothing else either. For 7 precursors, its temperatures of decomposition were a mean 219 K from the published ones (42% of the absolute temperature; +162 K with its sign), or 120 K (23%; +40 K) if their carbon can become graphite, against 85 K for guessing their median. Many of the published ones are only upper bounds, and one is disputed. On the old cases, which are no test of the changes, it grew the metal in 19 of the 24 that did (RPBE in 4, and rev-vdW-DF2 in 2 if every adsorbate crowds every other), and wrongly in 3 of the 11 that didn't. It was off by 78 K (16%; +58 K) in 18 lowest reported temperatures of growth, against 47 K for guessing, and by 267 K (50%; +255 K) in 8 of decomposition, or 126 K (24%; +37 K) with graphite, against 86 K. Temperatures outside 50 to 650 °C count as those ends, and without graphite 9 of the 15 precursors didn't decompose below 650 °C. Most of the processes that grew the metal burn the ligands of Ru, Rh or Ir, and none confirms the model's growth from a chloride, or of a silicide or an aluminide.", "Against the tabulated enthalpies of 26 whole reactions of 12 precursors (halides, carbonyls and RuO₄), for each molecule of precursor, the mean absolute error was 1.57 eV (47% of the mean size) in rev-vdW-DF2, 1.59 (47%) in r²SCAN+rVV10, 1.94 (57%) in optB88-vdW and 1.76 (52%) in RPBE. Every one was too far uphill in every method, so the methods' spread doesn't show this error. VASP repeated three of them in all but RPBE, and was a further 0.05 to 0.36 eV uphill (2% to 13% of the error). In rev-vdW-DF2, 93 differences between them of over 0.3 eV (5.1 on average) were 15% off, and 95% had the right sign. So rev-vdW-DF2 missed our pass mark (0.5 eV and 15%). For 3 that burn two precursors' ligands, the mean absolute error was 5.53 eV (8.9% of the mean size) in rev-vdW-DF2, 4.46 (7.1%) in r²SCAN+rVV10, 5.67 (9.1%) in optB88-vdW and 4.88 (7.8%) in RPBE. So rev-vdW-DF2 missed our pass mark (the same).", "Against 15 barriers of small molecules on Ru, Rh, Ir and NiAl, derived from measurements (three are those of functionals that match molecular beams, one of them RPBE), the mean absolute error was 0.41 eV (46% of the mean size) in rev-vdW-DF2, 0.50 (55%) in r²SCAN+rVV10, 0.35 (39%) in optB88-vdW and 0.16 (18%) in RPBE. On average rev-vdW-DF2 put the 7 from the gas 0.56 eV (77%) too low, the 5 splittings on the surface 0.29 eV (31%) too low and the 3 recombinations 0.28 eV (22%) too high. In rev-vdW-DF2, 29 differences between them of over 0.2 eV (0.87 on average) were 58% off, and 86% had the right sign. So rev-vdW-DF2 missed our pass mark (0.2 eV and 25%, with differences under 50% off and 85% right in sign). RPBE met it. Trends between faces are barely tested. No measured case had a halogen, a precursor or a large ligand, or was on Mo or a silicide.", "Against 9 binding energies of H, O and small molecules on Ru, Rh and Ir, derived from measurements, the mean absolute error was 0.33 eV (29% of the mean size) in rev-vdW-DF2, 0.49 (43%) in r²SCAN+rVV10, 0.33 (29%) in optB88-vdW and 0.29 (25%) in RPBE. In rev-vdW-DF2, all of them were too strong. RPBE's error is mostly that of NH₃ and two alkanes, which it binds too weakly or not at all. In rev-vdW-DF2, 7 differences between them of over 0.2 eV (0.61 on average) were 25% off, and 100% had the right sign. So rev-vdW-DF2 missed our pass mark (0.2 eV and 25%, with differences under 50% off and 85% right in sign). Trends between faces are barely tested. No measured case had a halogen, a precursor or a large ligand, or was on Mo or a compound."], "this_network": {"fragments": 99, "steps": {"with a saddle": 132, "with an estimated top": 1, "dropped, since a fragment of theirs falls apart by itself": 1, "left out for want of a value": 1}, "layers": 18, "left_out": ["Co(CH3CH(CH3)NCHCNCH(CH3)CH3)* → Co* + CH3CH(CH3)NCHCNCH(CH3)CH3*"]}, "how_steps_are_given": "Each functional's list is the reaction energy and the barrier (electronic, in eV), and log10 of the rate constant per second at 200, 300 and 400 °C. All are for the bare face, and count from reactants that lie apart, so crowding changes them. A rate is the constant times each reactant's coverage, and a landing's is for one site at its dose's pressure. The bonds and the prefactor are rev-vdW-DF2's, and the prefactor goes with the electronic barrier at 300 °C. The lists of fastest steps rank only scissions, chosen transfers and desorption, and not additions or most other reverse steps, which may be faster.", "cycle": {"simulation": "rev-vdW-DF2's at 475 °C", "outcome": "self-limited growth, off the film's composition, with solid C favoured", "its last cycle's balance for each Co atom, to two figures, without traces but with side reactions, which an endless supply of gas can make huge": "0.056 CoSi(s) + Co(iPr-dad)2(g) + 0.47 SiCl4(g) → 0.53 Co2Si(s) + 0.38 CH3CCH(g) + 2 CH3CN(g) + 0.81 C2H4(g) + 4.6 C2H2(g) + 0.12 HCN(g) + 2.2 H2(g) + 0.056 CH3(g) + 1.9 HCl(g) + 1.9 NH3(g)", "route": "One closed route along that cycle's net flows, for one unit of Co2Si. Others run beside it, so its net reaction needn't be the balance. On balance this route takes up no H2.", "net": {"reaction": "2 Co(iPr-dad)2(g) + SiCl4(g) → Co2Si(s) + 4 CH3CN(g) + 2 C2H4(g) + 10 C2H2(g) + 4 H2(g) + 4 HCl(g) + 4 NH3(g)", "electronic energy, and free energy at 200, 300 and 400 °C with each gas at 1 bar, in eV": {"rev-vdW-DF2": [32.94, 11.29, 7.38, 3.47], "r²SCAN+rVV10": [36.04, 14.39, 10.49, 6.57], "optB88-vdW": [32.82, 11.17, 7.27, 3.36], "RPBE": [26.48, 4.83, 0.92, -2.99]}, "agreement": "The functionals agree on the sign at 300 °C, where they differ by up to 9.57 eV, or 147% of its mean size.", "by_other_methods": {"about": "Enthalpy at 298 K, partly from measurement. The gases and the solid's free atoms are in each method, in Gaussians, with rev-vdW-DF2's vibrations. The atoms condense by their elements' measured enthalpies of sublimation (CRC Handbook, 2000), and a compound forms from its elements in rev-vdW-DF2. It has no spin–orbit coupling, whose lowering of a heavy atom would put deposition further downhill. No rate or simulation uses it. Against the tabulated enthalpies of 12 reductions of gaseous halides and oxides by H₂, the mean absolute error was 0.46 eV (20% of the mean size) in ωB97M-V, 0.55 (23%) in ωB97M(2) and 0.35 (15%) in CCSD(T). So ωB97M-V missed our pass mark (0.5 eV and 15%). On the 26 reactions by which the slabs' methods were checked, the mean absolute error was 0.72 eV (21% of the mean size) in ωB97M-V, 0.85 (25%) in ωB97M(2) and 0.32 (9.4%) in CCSD(T). On the 3 that burn ligands, the mean absolute error was 1.68 eV (2.7% of the mean size) in ωB97M-V, 1.68 (2.7%) in ωB97M(2) and 0.32 (2.1%) in CCSD(T) (on the 1 that gave a value). No scored case had Rh or Ir. The double hybrid ωB97M(2) can break down on Ni and Co complexes: it gives 4.0 eV for Ni(CO)4 → Ni + 4 CO, over twice CCSD(T)'s 1.9. No scored case had Co.", "enthalpy_at_25_°C_eV": {"ωB97M-V": 28.7, "ωB97M(2)": 28.8}}}, "doses": [{"dose": "Co(iPr-dad)2", "sum": "2 Co(iPr-dad)2(g) → 2 Co(CH3CH(CH3)NCHCNCH(CH3)CH3)* + 2 CH3CN(g) + C2H4(g) + 5 C2H2(g) + 7 H2(g) + 2 N*", "steps": [{"step": "Co(iPr-dad)2(g) → Co(iPr-dad)2*", "times": "2", "rev-vdW-DF2": [-1.5, 0.0, 3.6, 3.6, 3.6], "r²SCAN+rVV10": [-1.44, 0.0, 3.6, 3.6, 3.6], "optB88-vdW": [-1.7, 0.0, 3.6, 3.6, 3.6], "RPBE": [0.4, 0.4, -9.0, -8.0, -7.3]}, {"step": "Co(iPr-dad)2* → Co(iPr-dad)* + iPr-dad*", "times": "2", "note": "Its top is the highest of several saddles.", "rev-vdW-DF2": [-3.36, 0.62, 7.5, 8.6, 9.3], "r²SCAN+rVV10": [-3.72, 0.35, 10.3, 10.9, 11.3], "optB88-vdW": [-3.02, 0.59, 7.8, 8.8, 9.6], "RPBE": [-2.01, 0.52, 8.5, 9.4, 10.1], "bonds_at_the_saddle": "Co–N 2.94 Å", "log10_prefactor": 14.0}, {"step": "Co(iPr-dad)* → Co(CH3CH(CH3)NCHCNCH(CH3)CH3)* + H*", "times": "2", "rev-vdW-DF2": [-0.28, 1.0, 4.3, 5.9, 7.0], "r²SCAN+rVV10": [-0.48, 0.89, 5.4, 6.8, 7.8], "optB88-vdW": [-0.11, 1.17, 2.4, 4.4, 5.7], "RPBE": [-0.34, 0.99, 4.4, 6.0, 7.1], "bonds_at_the_saddle": "C–H 1.52 Å", "log10_prefactor": 14.7}, {"step": "iPr-dad* → CH3CH(CH3)NCHCNCH(CH3)CH3* + H*", "times": "2", "rev-vdW-DF2": [-0.13, 0.59, 9.5, 10.3, 10.9], "r²SCAN+rVV10": [-0.17, 0.65, 8.8, 9.7, 10.4], "optB88-vdW": [-0.1, 0.62, 9.1, 10.0, 10.6], "RPBE": [-0.49, 0.21, 13.0, 13.1, 13.1], "bonds_at_the_saddle": "C–H 1.57 Å", "log10_prefactor": 15.5}, {"step": "CH3CH(CH3)NCHCNCH(CH3)CH3* → CH3CH(CH3)NCHC* + CH3CH(CH3)N*", "times": "2", "rev-vdW-DF2": [0.5, 1.16, 1.2, 3.2, 4.7], "r²SCAN+rVV10": [0.54, 1.31, -0.4, 2.0, 3.6], "optB88-vdW": [0.47, 1.13, 1.5, 3.5, 4.9], "RPBE": [0.42, 1.2, 0.7, 2.9, 4.4], "bonds_at_the_saddle": "N–C 2.16 Å", "log10_prefactor": 13.4}, {"step": "CH3CH(CH3)NCHC* → CH3C(CH3)NCHC* + H*", "times": "2", "rev-vdW-DF2": [0.41, 1.24, 1.4, 3.3, 4.7], "r²SCAN+rVV10": [0.36, 1.25, 1.2, 3.2, 4.6], "optB88-vdW": [0.46, 1.32, 0.4, 2.6, 4.1], "RPBE": [0.38, 1.47, -1.2, 1.2, 3.0], "bonds_at_the_saddle": "C–H 1.57 Å", "log10_prefactor": 14.2}, {"step": "CH3C(CH3)NCHC* → CH3C(CH2)NCHC* + H*", "times": "2", "rev-vdW-DF2": [0.25, 0.8, 5.9, 7.1, 7.9], "r²SCAN+rVV10": [0.01, 0.78, 6.0, 7.2, 8.0], "optB88-vdW": [0.37, 0.85, 5.3, 6.6, 7.5], "RPBE": [0.56, 0.94, 4.3, 5.8, 6.8], "bonds_at_the_saddle": "C–H 1.59 Å", "log10_prefactor": 14.1}, {"step": "CH3C(CH2)NCHC* → CH3C(CH)NCHC* + H*", "times": "2", "rev-vdW-DF2": [-0.42, 0.23, 11.7, 11.9, 12.1], "r²SCAN+rVV10": [-0.43, 0.24, 11.5, 11.8, 12.0], "optB88-vdW": [-0.42, 0.25, 11.4, 11.7, 12.0], "RPBE": [-0.44, 0.24, 11.5, 11.8, 12.1], "bonds_at_the_saddle": "C–H 1.67 Å", "log10_prefactor": 13.9}, {"step": "CH3C(CH)NCHC* → CH3C(CH)N* + CHC*", "times": "2", "rev-vdW-DF2": [0.23, 1.45, -0.5, 2.1, 3.9], "r²SCAN+rVV10": [0.05, 1.47, -0.8, 1.9, 3.8], "optB88-vdW": [0.22, 1.35, 0.5, 3.0, 4.7], "RPBE": [0.27, 1.32, 0.8, 3.2, 4.9], "bonds_at_the_saddle": "C–N 2.53 Å", "log10_prefactor": 14.8}, {"step": "CH3CH(CH3)N* → CH3C(CH3)N* + H*", "times": "2", "rev-vdW-DF2": [-0.53, 0.48, 9.1, 9.7, 10.2], "r²SCAN+rVV10": [-0.72, 0.43, 9.5, 10.1, 10.5], "optB88-vdW": [-0.49, 0.52, 8.6, 9.4, 9.9], "RPBE": [-0.58, 0.59, 7.8, 8.7, 9.3], "bonds_at_the_saddle": "C–H 1.53 Å", "log10_prefactor": 13.9}, {"step": "CH3C(CH3)N* → CH3C(CH2)N* + H*", "times": "2", "rev-vdW-DF2": [-0.02, 1.45, -1.8, 0.6, 2.4], "r²SCAN+rVV10": [-0.17, 1.44, -1.6, 0.8, 2.5], "optB88-vdW": [0.05, 1.54, -2.7, -0.2, 1.7], "RPBE": [0.2, 1.67, -4.1, -1.3, 0.7], "bonds_at_the_saddle": "C–H 1.62 Å", "log10_prefactor": 13.4}, {"step": "CH3C(CH2)N* → CH3CN* + CH2*", "times": "2", "rev-vdW-DF2": [0.79, 1.59, -3.4, -0.5, 1.5], "r²SCAN+rVV10": [0.73, 1.54, -2.8, 0.0, 1.9], "optB88-vdW": [0.82, 1.67, -4.2, -1.2, 1.0], "RPBE": [0.84, 1.7, -4.5, -1.4, 0.7], "bonds_at_the_saddle": "C–C 2.05 Å", "log10_prefactor": 13.5}, {"step": "CH3C(CH)N* → CH2C(CH)N* + H*", "times": "2", "rev-vdW-DF2": [0.36, 1.16, 1.7, 3.6, 4.9], "r²SCAN+rVV10": [0.3, 1.18, 1.5, 3.4, 4.7], "optB88-vdW": [0.44, 1.23, 0.9, 2.9, 4.3], "RPBE": [0.53, 1.32, 0.1, 2.2, 3.7], "bonds_at_the_saddle": "C–H 1.73 Å", "log10_prefactor": 13.8}, {"step": "CH2C(CH)N* → CHC(CH)N* + H*", "times": "2", "rev-vdW-DF2": [0.56, 1.05, 3.7, 5.4, 6.6], "r²SCAN+rVV10": [0.43, 0.95, 4.7, 6.2, 7.3], "optB88-vdW": [0.64, 1.17, 2.4, 4.3, 5.7], "RPBE": [0.63, 1.15, 2.6, 4.5, 5.8], "bonds_at_the_saddle": "C–H 1.75 Å", "log10_prefactor": 14.6}, {"step": "CHC(CH)N* → CHCCH* + N*", "times": "2", "rev-vdW-DF2": [1.11, 1.75, -4.5, -1.3, 1.0], "r²SCAN+rVV10": [0.98, 1.79, -4.9, -1.7, 0.7], "optB88-vdW": [1.02, 1.62, -3.1, -0.2, 1.9], "RPBE": [1.17, 1.82, -5.3, -1.9, 0.4], "bonds_at_the_saddle": "C–N 2.06 Å", "log10_prefactor": 14.1}, {"step": "CHCCH* → CHC* + CH*", "times": "2", "rev-vdW-DF2": [0.91, 1.33, -0.8, 1.6, 3.3], "r²SCAN+rVV10": [0.89, 1.49, -2.5, 0.2, 2.1], "optB88-vdW": [0.95, 1.32, -0.7, 1.6, 3.3], "RPBE": [1.02, 1.36, -1.1, 1.3, 3.0], "bonds_at_the_saddle": "C–C 2.43 Å", "log10_prefactor": 13.3}, {"step": "CH3CN* → CH3CN(g)", "times": "2", "rev-vdW-DF2": [1.25, 1.25, 4.6, 6.8, 8.3], "r²SCAN+rVV10": [1.5, 1.5, 1.8, 4.5, 6.4], "optB88-vdW": [1.18, 1.18, 5.3, 7.3, 8.8], "RPBE": [0.4, 0.4, 13.0, 13.1, 13.1], "log10_prefactor": 17.7}, {"step": "CHC* + H* → C2H2*", "times": "4", "rev-vdW-DF2": [-0.89, 0.84, 4.1, 5.7, 6.7], "r²SCAN+rVV10": [-0.87, 0.99, 2.5, 4.3, 5.6], "optB88-vdW": [-0.92, 0.82, 4.3, 5.8, 6.9], "RPBE": [-0.88, 0.91, 3.4, 5.0, 6.2], "bonds_at_the_saddle": "C–H 1.81 Å", "log10_prefactor": 13.0}, {"step": "2 CH2* → C2H4*", "rev-vdW-DF2": [0.01, 0.72, 4.9, 6.3, 7.2], "r²SCAN+rVV10": [0.01, 0.73, 4.8, 6.1, 7.1], "optB88-vdW": [0.08, 0.73, 4.7, 6.1, 7.1], "RPBE": [-0.03, 0.72, 4.8, 6.2, 7.2], "bonds_at_the_saddle": "C–C 2.18 Å", "log10_prefactor": 12.5}, {"step": "C2H4* → C2H4(g)", "rev-vdW-DF2": [0.76, 0.76, 9.4, 10.7, 11.6], "r²SCAN+rVV10": [1.09, 1.09, 5.9, 7.8, 9.1], "optB88-vdW": [0.63, 0.63, 10.8, 11.9, 12.6], "RPBE": [0.1, 0.1, 13.0, 13.1, 13.1], "log10_prefactor": 17.4}, {"step": "2 CH* → C2H2*", "rev-vdW-DF2": [-1.77, 0.31, 10.4, 11.0, 11.3], "r²SCAN+rVV10": [-1.72, 0.69, 6.4, 7.6, 8.5], "optB88-vdW": [-1.86, 0.16, 12.0, 12.3, 12.4], "RPBE": [-1.93, 0.04, 13.0, 13.1, 13.1], "bonds_at_the_saddle": "C–C 2.70 Å", "log10_prefactor": 13.7}, {"step": "C2H2* → C2H2(g)", "times": "5", "rev-vdW-DF2": [2.49, 2.49, -8.4, -3.9, -0.8], "r²SCAN+rVV10": [2.83, 2.83, -12.0, -6.9, -3.3], "optB88-vdW": [2.39, 2.39, -7.4, -3.1, 0.0], "RPBE": [1.85, 1.85, -1.5, 1.7, 4.0], "log10_prefactor": 18.0}, {"step": "2 H* → H2*", "times": "7", "rev-vdW-DF2": [0.66, 1.22, 1.5, 3.9, 5.5], "r²SCAN+rVV10": [0.96, 1.37, -0.1, 2.6, 4.4], "optB88-vdW": [0.55, 1.17, 2.0, 4.3, 5.9], "RPBE": [0.55, 1.21, 1.6, 3.9, 5.6], "bonds_at_the_saddle": "H–H 0.77 Å", "log10_prefactor": 14.6}, {"step": "H2* → H2(g)", "times": "7", "rev-vdW-DF2": [0.05, 0.05, 11.2, 11.2, 11.1], "r²SCAN+rVV10": [0.04, 0.04, 11.3, 11.3, 11.2], "optB88-vdW": [0.06, 0.06, 11.1, 11.1, 11.0], "RPBE": [-0.01, 0.0, 11.9, 11.7, 11.6], "log10_prefactor": 11.6}]}, {"dose": "SiCl4", "sum": "Co2Si(s) + SiCl4(g) → 2 CoSi(s) + 4 Cl*", "steps": [{"step": "SiCl4(g) → SiCl4*", "rev-vdW-DF2": [-0.4, 0.0, 4.8, 4.8, 4.7], "r²SCAN+rVV10": [-0.42, 0.0, 4.8, 4.8, 4.7], "optB88-vdW": [-0.51, 0.0, 4.8, 4.8, 4.7], "RPBE": [0.22, 0.22, -0.9, -0.2, 0.3]}, {"step": "SiCl4* → SiCl3* + Cl*", "rev-vdW-DF2": [-0.87, 1.06, 1.3, 3.2, 4.6], "r²SCAN+rVV10": [-1.03, 1.06, 1.2, 3.1, 4.5], "optB88-vdW": [-0.73, 1.14, 0.4, 2.5, 3.9], "RPBE": [-0.33, 1.4, -2.4, 0.2, 2.0], "bonds_at_the_saddle": "Si–Cl 2.25 Å", "log10_prefactor": 12.5}, {"step": "SiCl3* → SiCl2* + Cl*", "rev-vdW-DF2": [0.09, 0.36, 9.0, 9.6, 10.1], "r²SCAN+rVV10": [-0.09, 0.31, 9.5, 10.1, 10.5], "optB88-vdW": [0.15, 0.39, 8.6, 9.3, 9.8], "RPBE": [0.08, 0.38, 8.8, 9.5, 10.0], "bonds_at_the_saddle": "Cl–Si 2.86 Å", "log10_prefactor": 12.8}, {"step": "SiCl2* → SiCl* + Cl*", "rev-vdW-DF2": [0.04, 0.71, 5.3, 6.7, 7.6], "r²SCAN+rVV10": [-0.22, 0.8, 4.4, 5.9, 6.9], "optB88-vdW": [0.2, 0.73, 5.2, 6.5, 7.5], "RPBE": [-0.05, 0.77, 4.8, 6.2, 7.2], "bonds_at_the_saddle": "Si–Cl 2.74 Å", "log10_prefactor": 12.9}, {"step": "SiCl* → Cl* + Si*", "rev-vdW-DF2": [0.26, 0.64, 6.3, 7.5, 8.3], "r²SCAN+rVV10": [0.38, 0.96, 2.9, 4.7, 6.0], "optB88-vdW": [0.25, 0.52, 7.6, 8.6, 9.2], "RPBE": [0.49, 0.93, 3.3, 5.0, 6.2], "bonds_at_the_saddle": "Si–Cl 3.12 Å", "log10_prefactor": 13.2}, {"step": "Co2Si(s) + Si* → 2 CoSi(s)", "reaction_energy_eV": {"rev-vdW-DF2": -0.98, "r²SCAN+rVV10": -0.86, "optB88-vdW": -0.92, "RPBE": -0.86}}]}, {"dose": "H2", "sum": "2 CoSi(s) + 2 Co(CH3CH(CH3)NCHCNCH(CH3)CH3)* + 3 H2(g) + 4 Cl* + 2 N* → 2 Co2Si(s) + 2 CH3CN(g) + C2H4(g) + 5 C2H2(g) + 4 HCl(g) + 4 NH3(g)", "steps": [{"step": "H2(g) → H2*", "times": "3", "rev-vdW-DF2": [-0.05, 0.0, 5.8, 5.7, 5.7], "r²SCAN+rVV10": [-0.04, 0.0, 5.8, 5.7, 5.7], "optB88-vdW": [-0.06, 0.0, 5.8, 5.7, 5.7], "RPBE": [0.01, 0.01, 5.8, 5.7, 5.7]}, {"step": "H2* → 2 H*", "times": "3", "rev-vdW-DF2": [-0.66, 0.56, 5.0, 6.0, 6.7], "r²SCAN+rVV10": [-0.96, 0.4, 6.6, 7.4, 7.9], "optB88-vdW": [-0.55, 0.62, 4.4, 5.5, 6.3], "RPBE": [-0.55, 0.66, 4.0, 5.1, 6.0], "bonds_at_the_saddle": "H–H 0.77 Å", "log10_prefactor": 10.9}, {"step": "2 CoSi(s) → Co2Si(s) + Si*", "times": "2", "reaction_energy_eV": {"rev-vdW-DF2": 0.98, "r²SCAN+rVV10": 0.86, "optB88-vdW": 0.92, "RPBE": 0.86}}, {"step": "Co(CH3CH(CH3)NCHCNCH(CH3)CH3)* + H* → Co(iPr-dad)*", "times": "2", "rev-vdW-DF2": [0.28, 1.28, -0.5, 1.9, 3.6], "r²SCAN+rVV10": [0.48, 1.38, -1.5, 1.0, 2.8], "optB88-vdW": [0.11, 1.29, -0.5, 1.9, 3.5], "RPBE": [0.34, 1.32, -0.9, 1.5, 3.3], "bonds_at_the_saddle": "C–H 1.52 Å", "log10_prefactor": 13.2}, {"step": "Co(iPr-dad)* → Co* + iPr-dad*", "times": "2", "note": "Its top is the highest of several saddles.", "rev-vdW-DF2": [0.09, 1.36, -1.6, 0.9, 2.6], "r²SCAN+rVV10": [-0.29, 1.67, -4.9, -1.8, 0.4], "optB88-vdW": [0.16, 1.29, -0.9, 1.5, 3.2], "RPBE": [0.28, 1.31, -1.0, 1.4, 3.1], "bonds_at_the_saddle": "Co–N 2.06 Å", "log10_prefactor": 12.9}, {"step": "iPr-dad* → CH3CH(CH3)NCHCNCH(CH3)CH3* + H*", "times": "2", "values": "as above"}, {"step": "CH3CH(CH3)NCHCNCH(CH3)CH3* → CH3CH(CH3)NCHC* + CH3CH(CH3)N*", "times": "2", "values": "as above"}, {"step": "CH3CH(CH3)NCHC* → CH3C(CH3)NCHC* + H*", "times": "2", "values": "as above"}, {"step": "CH3C(CH3)NCHC* → CH3C(CH2)NCHC* + H*", "times": "2", "values": "as above"}, {"step": "CH3C(CH2)NCHC* → CH3C(CH)NCHC* + H*", "times": "2", "values": "as above"}, {"step": "CH3C(CH)NCHC* → CH3C(CH)N* + CHC*", "times": "2", "values": "as above"}, {"step": "CH3CH(CH3)N* → CH3C(CH3)N* + H*", "times": "2", "values": "as above"}, {"step": "CH3C(CH3)N* → CH3C(CH2)N* + H*", "times": "2", "values": "as above"}, {"step": "CH3C(CH2)N* → CH3CN* + CH2*", "times": "2", "values": "as above"}, {"step": "CH3C(CH)N* → CH2C(CH)N* + H*", "times": "2", "values": "as above"}, {"step": "CH2C(CH)N* → CHC(CH)N* + H*", "times": "2", "values": "as above"}, {"step": "CHC(CH)N* → CHCCH* + N*", "times": "2", "values": "as above"}, {"step": "CHCCH* → CHC* + CH*", "times": "2", "values": "as above"}, {"step": "CH3CN* → CH3CN(g)", "times": "2", "values": "as above"}, {"step": "CHC* + H* → C2H2*", "times": "4", "values": "as above"}, {"step": "2 CH2* → C2H4*", "values": "as above"}, {"step": "C2H4* → C2H4(g)", "values": "as above"}, {"step": "2 CH* → C2H2*", "values": "as above"}, {"step": "C2H2* → C2H2(g)", "times": "5", "values": "as above"}, {"step": "Cl* + H* → HCl*", "times": "4", "rev-vdW-DF2": [1.07, 1.29, 0.7, 3.0, 4.7], "r²SCAN+rVV10": [1.38, 1.6, -2.5, 0.3, 2.4], "optB88-vdW": [1.01, 1.28, 0.9, 3.1, 4.8], "RPBE": [0.81, 1.18, 1.9, 4.0, 5.5], "bonds_at_the_saddle": "Cl–H 1.49 Å", "log10_prefactor": 14.4}, {"step": "HCl* → HCl(g)", "times": "4", "rev-vdW-DF2": [0.22, 0.22, 12.0, 12.2, 12.4], "r²SCAN+rVV10": [0.22, 0.22, 12.0, 12.3, 12.4], "optB88-vdW": [0.25, 0.25, 11.6, 12.0, 12.2], "RPBE": [0.0, 0.0, 13.0, 13.1, 13.1], "log10_prefactor": 14.2}, {"step": "H* + N* → NH*", "times": "4", "rev-vdW-DF2": [-0.59, 1.11, 1.6, 3.6, 5.0], "r²SCAN+rVV10": [-0.35, 1.5, -2.6, 0.2, 2.1], "optB88-vdW": [-0.64, 1.06, 2.2, 4.1, 5.5], "RPBE": [-0.84, 0.85, 4.4, 5.9, 7.0], "bonds_at_the_saddle": "N–H 1.61 Å", "log10_prefactor": 13.4}, {"step": "NH* + H* → NH2*", "times": "4", "rev-vdW-DF2": [-0.8, 0.71, 6.1, 7.4, 8.3], "r²SCAN+rVV10": [-0.98, 0.63, 7.0, 8.1, 8.9], "optB88-vdW": [-0.75, 0.76, 5.6, 7.0, 7.9], "RPBE": [-0.8, 0.73, 6.0, 7.3, 8.2], "bonds_at_the_saddle": "N–H 1.63 Å", "log10_prefactor": 13.7}, {"step": "NH2* + H* → NH3*", "times": "4", "rev-vdW-DF2": [0.34, 1.28, 1.5, 3.7, 5.4], "r²SCAN+rVV10": [0.49, 1.49, -0.8, 1.9, 3.8], "optB88-vdW": [0.32, 1.29, 1.4, 3.7, 5.3], "RPBE": [0.21, 1.23, 2.1, 4.2, 5.8], "bonds_at_the_saddle": "N–H 1.48 Å", "log10_prefactor": 15.0}, {"step": "NH3* → NH3(g)", "times": "4", "rev-vdW-DF2": [0.87, 0.87, 7.2, 8.6, 9.6], "r²SCAN+rVV10": [1.08, 1.08, 5.0, 6.8, 8.0], "optB88-vdW": [0.84, 0.84, 7.6, 8.9, 9.8], "RPBE": [0.47, 0.47, 11.5, 12.1, 12.6], "log10_prefactor": 16.3}, {"step": "Co* → Co(s)", "times": "2", "reaction_energy_eV": {"rev-vdW-DF2": 0.24, "r²SCAN+rVV10": 0.29, "optB88-vdW": 0.21, "RPBE": 0.38}}, {"step": "Co(s) + Si* → CoSi(s)", "times": "2", "reaction_energy_eV": {"rev-vdW-DF2": -1.12, "r²SCAN+rVV10": -0.89, "optB88-vdW": -1.07, "RPBE": -0.95}}]}]}, "competing_reactions": {"fastest_steps_of_each_reactant_and_ligand": {"Co(iPr-dad)2*": [{"step": "Co(iPr-dad)2* → Co(iPr-dad)* + iPr-dad*", "values": "as above"}, {"step": "Co(iPr-dad)2* → Co(iPr-dad)2(g)", "rev-vdW-DF2": [1.5, 1.5, 5.4, 8.0, 9.7], "r²SCAN+rVV10": [1.44, 1.44, 6.0, 8.5, 10.2], "optB88-vdW": [1.7, 1.7, 3.2, 6.2, 8.2], "RPBE": [-0.4, 0.0, 13.0, 13.1, 13.1], "log10_prefactor": 21.2}, {"step": "Co(iPr-dad)2* → Co(CH3CH(CH3)NCHCNCH(CH3)CH3)(iPr-dad)* + H*", "rev-vdW-DF2": [-2.63, 0.79, 6.0, 7.2, 8.1], "r²SCAN+rVV10": [-2.79, 0.85, 5.4, 6.7, 7.6], "optB88-vdW": [-2.33, 0.92, 4.7, 6.1, 7.1], "RPBE": [-1.15, 0.95, 4.4, 5.8, 6.9], "bonds_at_the_saddle": "C–H 1.47 Å", "log10_prefactor": 14.2}], "SiCl4*": [{"step": "SiCl4* → SiCl4(g)", "rev-vdW-DF2": [0.4, 0.4, 12.0, 12.6, 12.9], "r²SCAN+rVV10": [0.42, 0.42, 11.8, 12.4, 12.8], "optB88-vdW": [0.51, 0.51, 10.9, 11.6, 12.1], "RPBE": [-0.22, 0.0, 13.0, 13.1, 13.1], "log10_prefactor": 16.1}, {"step": "SiCl4* → SiCl3* + Cl*", "values": "as above"}], "H2*": [{"step": "H2* → H2(g)", "values": "as above"}, {"step": "H2* → 2 H*", "values": "as above"}], "iPr-dad*": [{"step": "iPr-dad* → CH3CH(CH3)NCHCNCH(CH3)CH3* + H*", "values": "as above"}, {"step": "iPr-dad* → 2 CH3CH(CH3)NCH*", "rev-vdW-DF2": [-0.09, 0.94, 4.2, 5.9, 7.0], "r²SCAN+rVV10": [-0.11, 0.94, 4.3, 5.9, 7.1], "optB88-vdW": [-0.06, 1.02, 3.4, 5.2, 6.4], "RPBE": [-0.63, 0.78, 6.0, 7.3, 8.2], "bonds_at_the_saddle": "C–C 1.95 Å", "log10_prefactor": 14.1}, {"step": "iPr-dad* → iPr-dad(g)", "rev-vdW-DF2": [2.54, 2.54, -5.6, -1.1, 2.1], "r²SCAN+rVV10": [3.06, 3.06, -11.1, -5.6, -1.8], "optB88-vdW": [2.55, 2.55, -5.6, -1.1, 2.1], "RPBE": [0.26, 0.26, 13.0, 13.1, 13.1], "log10_prefactor": 21.3}]}, "the_precursor_alone": {"about": "One dose and purge of the precursor on the clean face at 400 °C, in rev-vdW-DF2's simulation.", "gases_given_off_less_taken_up_per_nm2": {"H2(g)": 4.7, "C2H2(g)": 2.3, "Co(iPr-dad)2(g)": -1.4, "CH3CN(g)": 1.4, "CH3CCH(g)": 0.68, "C2H4(g)": 0.67, "HCN(g)": 0.0071}, "left_on_each_nm2": {"Si*": 4.8, "Co(CH3CH(CH3)NCHCNCH(CH3)CH3)*": 1.4, "N*": 1.4, "C2*": 0.17}, "one_of_its_routes": "Co(iPr-dad)2(g) → Co(CH3CH(CH3)NCHCNCH(CH3)CH3)* + CH3CCH(g) + CH3CN(g) + 1/2 C2H4(g) + C2H2(g) + 3 H2(g) + N*", "steps": [{"step": "Co(iPr-dad)2(g) → Co(iPr-dad)2*", "values": "as above"}, {"step": "Co(iPr-dad)2* → Co(iPr-dad)* + iPr-dad*", "values": "as above"}, {"step": "Co(iPr-dad)* → Co(CH3CH(CH3)NCHCNCH(CH3)CH3)* + H*", "values": "as above"}, {"step": "iPr-dad* → CH3CH(CH3)NCHCNCH(CH3)CH3* + H*", "values": "as above"}, {"step": "CH3CH(CH3)NCHCNCH(CH3)CH3* → CH3CH(CH3)NCHC* + CH3CH(CH3)N*", "values": "as above"}, {"step": "CH3CH(CH3)NCHC* → CH3C(CH3)NCHC* + H*", "values": "as above"}, {"step": "CH3C(CH3)NCHC* → CH3C(CH2)NCHC* + H*", "values": "as above"}, {"step": "CH3C(CH2)NCHC* → CH3C(CH)NCHC* + H*", "values": "as above"}, {"step": "CH3C(CH)NCHC* → CH3C(CH)N* + CHC*", "values": "as above"}, {"step": "CH3CH(CH3)N* → CH3C(CH3)N* + H*", "values": "as above"}, {"step": "CH3C(CH3)N* → CH3C(CH2)N* + H*", "values": "as above"}, {"step": "CH3C(CH2)N* → CH3CN* + CH2*", "values": "as above"}, {"step": "CH3C(CH)N* → CH2C(CH)N* + H*", "values": "as above"}, {"step": "CH2C(CH)N* → CHC(CH)N* + H*", "values": "as above"}, {"step": "CHC(CH)N* → CHCCH* + N*", "values": "as above"}, {"step": "CHCCH* + H* → CH2CCH*", "rev-vdW-DF2": [-0.45, 0.89, 3.3, 4.9, 6.0], "r²SCAN+rVV10": [-0.26, 1.1, 1.0, 3.0, 4.4], "optB88-vdW": [-0.5, 0.96, 2.5, 4.2, 5.5], "RPBE": [-0.41, 0.96, 2.5, 4.3, 5.5], "bonds_at_the_saddle": "C–H 1.61 Å", "log10_prefactor": 12.7}, {"step": "CH2CCH* + H* → CH3CCH*", "rev-vdW-DF2": [-0.61, 0.85, 4.8, 6.3, 7.4], "r²SCAN+rVV10": [-0.57, 0.95, 3.7, 5.5, 6.7], "optB88-vdW": [-0.66, 0.81, 5.1, 6.6, 7.7], "RPBE": [-0.72, 0.86, 4.7, 6.2, 7.4], "bonds_at_the_saddle": "C–H 1.94 Å", "log10_prefactor": 13.8}, {"step": "CH3CCH* → CH3CCH(g)", "rev-vdW-DF2": [2.36, 2.36, -6.4, -2.2, 0.7], "r²SCAN+rVV10": [2.69, 2.69, -9.9, -5.1, -1.7], "optB88-vdW": [2.28, 2.28, -5.6, -1.5, 1.4], "RPBE": [1.51, 1.51, 2.7, 5.3, 7.1], "log10_prefactor": 18.6}, {"step": "CH3CN* → CH3CN(g)", "values": "as above"}, {"step": "CHC* + H* → C2H2*", "values": "as above"}, {"step": "C2H2* → C2H2(g)", "values": "as above"}, {"step": "2 CH2* → C2H4*", "times": "1/2", "values": "as above"}, {"step": "C2H4* → C2H4(g)", "times": "1/2", "values": "as above"}, {"step": "2 H* → H2*", "times": "3", "values": "as above"}, {"step": "H2* → H2(g)", "times": "3", "values": "as above"}]}, "by_thermodynamics": {"about": "Each reactant's most favourable overall reaction by itself or with the film, whatever its rate, among the calculated solids and this network's gases, by rev-vdW-DF2's free energy at 300 °C.", "Co(iPr-dad)2": {"reaction": "20 CoSi2(s) + Co(iPr-dad)2(g) → Si3N4(s) + 21 CoSi(s) + 16 SiC(s) + 16 H2(g)", "electronic energy, and free energy at 200, 300 and 400 °C with each gas at 1 bar, in eV": {"rev-vdW-DF2": [-11.23, -21.73, -23.21, -24.68], "r²SCAN+rVV10": [-10.96, -21.47, -22.94, -24.41], "optB88-vdW": [-12.04, -22.54, -24.02, -25.49], "RPBE": [-5.83, -16.33, -17.81, -19.28]}, "agreement": "The functionals agree on the sign at 300 °C, where they differ by up to 6.21 eV, or 28% of its mean size."}, "SiCl4": "none", "H2": "none"}, "decomposition_in_the_gas": {"method": "Single points in Gaussian bases in our DFT code, on PBE0-D3(BJ) structures, for the single steps that a search with the learned potential OrbMol-v2 found likeliest. Saddles have transition-state theory's rates, and bonds that break without one a ceiling, from rejoining at every collision. The rates are for 10 Pa of the vapour in 100 Pa of N2, and are forward ones alone, so less is lost where the products rejoin. Surfaces, chains and routes of several steps aren't counted, and can be far faster. Against 5 measured rates of silanes' and aluminium alkyls' eliminations at high pressure, the rates were off by a mean factor of 18.1 in ωB97M-V, 19.8 in PBE0-D3(BJ) and 86.0 in r²SCAN-D4. As free-energy barriers, in ωB97M-V, 8 differences between them of over 0.2 eV (0.68 on average) were 29% off, and 100% had the right sign. So ωB97M-V missed our pass mark (tenfold, with differences under 50% off and 85% right in sign). No transition metal's rate was checked, nor the slowing at low pressure. These rates aren't in the simulation.", "Co(iPr-dad)2": {"fastest_at_400_°C": "Co(iPr-dad)2 → Co(CH3CH(CH3)NCHCHNCHCH3)(iPr-dad) + CH3", "doubts": ["The total lacks Co(iPr-dad)2 → Co(CH3CH(CH3)NCHCHNH)(iPr-dad) + CH3CHCH2, which has no rate but may be faster."], "log10 of a ceiling on the calculated channels' forward rate per second at 200, 300 and 400 °C": {"ωB97M-V": [-4.6, -0.4, 2.6], "PBE0-D3(BJ)": [-3.8, 0.3, 3.2], "r²SCAN-D4": [-2.3, 1.6, 4.3], "ωB97M(2)": [-4.8, -0.5, 2.5]}}, "SiCl4": {"fastest_at_400_°C": "SiCl4 → SiCl3 + Cl", "log10 of a ceiling on the calculated channels' forward rate per second at 200, 300 and 400 °C": {"ωB97M-V": [-33.7, -25.2, -19.3], "PBE0-D3(BJ)": [-31.8, -23.6, -18.0], "r²SCAN-D4": [-31.6, -23.5, -17.9], "ωB97M(2)": [-33.3, -24.9, -19.1], "CCSD(T)": [-32.7, -24.4, -18.6]}}, "H2": {"fastest_at_400_°C": "H2 → 2 H", "log10 of a ceiling on the calculated channels' forward rate per second at 200, 300 and 400 °C": {"ωB97M-V": [-39.8, -31.6, -25.8], "PBE0-D3(BJ)": [-38.0, -30.1, -24.5], "r²SCAN-D4": [-39.4, -31.3, -25.6], "ωB97M(2)": [-39.8, -31.6, -25.8], "CCSD(T)": [-40.2, -31.9, -26.1]}}}}, "simulated_growth": {"about": "Simulated every 25 °C. Growth is the metal's atoms a nm² in the last cycle, and counts from 0.15. It's unlimited, as in chemical vapour deposition, if it's over 30 or if a dose of the precursor by itself still deposits over a quarter as much after 200 to 1,900 s of it, on the shared steps, which lack any traps or routes that this cycle's add. That deposit may then still be changing, by tenfold or more. What one reactant deposits otherwise is named at about that share, and etching is a net loss of the metal. Such rates assume an endless supply of gas. Self-limited growth needn't be saturated, since the cycle may clear the residues that stop a reactant by itself. A window is where growth is self-limited, the metal's share of the deposit is within 9 at.% of the film's, the precursor doesn't go on depositing with its residues, and no foreign solid is named. One is named only if it's favoured at the end of every dose (in unlimited growth, of the precursor's), among the elements and the incomplete set of compounds, nearly all binary, that were calculated. The face also has to hold over one atom a nm² of each of its foreign elements, even if only in whole ligands, so a solid may be favoured within a window too. Of several, the one that gains most for each of its atoms is named, though another may be more stable. All four functionals put every checked deposition from a halide, a carbonyl or RuO4 too far uphill, by about half of its enthalpy's mean size, so a lack of growth, or etching, may be false even where they agree.", "doubt": "Any metal from the precursor by itself grows at this compound face's rates, though it would soon cover the face, so such growth may be false. The precursor's carbon has no sink in the model's main runs, so any that stays shuts the face, and limits the growth by assumption. A lack of deposition by the precursor alone, or a window's upper end, is therefore no sign that it's stable. In the other limit, if its carbon can also become graphite with no barrier, which may be too easy, the precursor alone still stops up to 650 °C in rev-vdW-DF2. Other residues, or fragments that don't reach bare C, can still shut the face, so that is no sign of stability either.", "rev-vdW-DF2": {"outcomes": {"50 to 75 °C": "no growth of CoSi2, with solid C favoured", "100 °C": "no growth of CoSi2", "125 to 175 °C": "no growth of CoSi2, with solid C favoured", "200 to 425 °C": "no growth of CoSi2, with solid Si3N4 favoured", "450 °C": "no growth of CoSi2, with solid C favoured", "475 to 575 °C": "self-limited growth, off the film's composition, with solid C favoured", "600 to 650 °C": "self-limited growth, off the film's composition"}, "°C": [100, 150, 200, 250, 300, 350, 400], "Co in a cycle": [0, 0, 0, 0, 0, 0, 0.025], "Si in a cycle": [0, 0, 0, 0, 0, 0, 0.025], "Co from the precursor alone, with no sink for its carbon": [0, 0, 0, 0, 0, 0, 0], "Co from the precursor alone, if its residues can form solids, and its carbon graphite, with no barrier": [0, 0, 0, 0, 0, 0, 0], "still_changing_in_the_last_cycle": "450 and 500 °C", "C left in broken ligands by its first dose": [13, 15, 15, 14, 11, 11, 12], "at_400_°C_where_the_cycles_give_no_growth": {"left_on_each_nm2": {"Si*": 5.2, "Co(CH3CH(CH3)NCHCNCH(CH3)CH3)*": 1.6, "N*": 0.85}}}, "r²SCAN+rVV10": {"outcomes": {"50 °C": "no growth of CoSi2", "75 to 150 °C": "no growth of CoSi2, with solid C favoured", "175 to 650 °C": "no growth of CoSi2, with solid Si3N4 favoured"}, "°C": [100, 150, 200, 250, 300, 350, 400], "Co in a cycle": [0, 0, 0, 0, 0, 0, 0], "Si in a cycle": [0, 0, 0, 0, 0, 0, 0], "Co from the precursor alone, with no sink for its carbon": [0, 0, 0, 0, 0, 0, 0], "Co from the precursor alone, if its residues can form solids, and its carbon graphite, with no barrier": [0, 0, 0, 0, 0, 0, 0], "C left in broken ligands by its first dose": [13, 13, 15, 14, 12, 12, 12], "at_400_°C_where_the_cycles_give_no_growth": {"left_on_each_nm2": {"Si*": 7.3, "Co(CH3CH(CH3)NCHCNCH(CH3)CH3)*": 1.6, "N*": 1.4}, "most_limiting_step": "Co(iPr-dad)* → Co* + iPr-dad*, in the dose and purge of H2. Its barrier on the bare face is 1.67 eV. Made ten times faster both ways, it raises the growth a few cycles later from 8.7e-05 to 0.00065, the most of 1 tried that pile up no residue. Over the last 20 of 200 more cycles the mean growth is 0.00064 with that haste, and 8.6e-05 without. It makes a bare adatom, which real growth may not need."}}, "optB88-vdW": {"outcomes": {"50 to 75 °C": "no growth of CoSi2", "100 to 150 °C": "no growth of CoSi2, with solid C favoured", "175 to 375 °C": "no growth of CoSi2, with solid Si3N4 favoured", "400 °C": "no growth of CoSi2, with solid C favoured", "425 to 450 °C": "self-limited growth, off the film's composition, with solid C favoured", "475 to 500 °C": "self-limited growth, off the film's composition, with solid Si3N4 favoured", "525 to 575 °C": "self-limited growth, off the film's composition", "600 to 650 °C": "unlimited growth, off the film's composition, with solid C favoured"}, "°C": [100, 150, 200, 250, 300, 350, 400], "Co in a cycle": [0, 0, 0, 0, 0.015, 0.033, 0.15], "Si in a cycle": [0, 0, 0, 0, 0.01, 0.032, 0.053], "Co from the precursor alone, with no sink for its carbon": [0, 0, 0, 0, 0, 0, 0], "Co from the precursor alone, if its residues can form solids, and its carbon graphite, with no barrier": [0, 0, 0, 0, 0, 0, 0], "still_changing_in_the_last_cycle": "325 to 375 °C", "earlier_cycles_that_did_grow_where_the_last_doesn't,_if_ten_or_more": {"375 °C": 17, "400 °C": 20}, "C left in broken ligands by its first dose": [12, 14, 15, 14, 13, 9.8, 12], "at_400_°C_where_the_cycles_give_no_growth": {"left_on_each_nm2": {"N*": 10, "Co*": 1.6, "Co(CH3CH(CH3)NCHCNCH(CH3)CH3)*": 0.26}, "most_limiting_step": "None was found within a few cycles, but making H* + N* → NH* ten times faster both ways helps later. Over the last 20 of 200 more cycles the mean growth is 0.46 with that haste, and 0.15 without. No other step was followed so long."}}, "RPBE": {"outcomes": {"50 to 650 °C": "no growth of CoSi2"}, "°C": [100, 150, 200, 250, 300, 350, 400], "Co in a cycle": [0, 0, 0, 0, 0, 0, 0], "Si in a cycle": [0, 0, 0, 0, 0, 0, 0], "Co from the precursor alone, with no sink for its carbon": [0, 0, 0, 0, 0, 0, 0], "Co from the precursor alone, if its residues can form solids, and its carbon graphite, with no barrier": [0, 0, 0, 0, 0, 0, 0], "C left in broken ligands by its first dose": [0, 0, 0, 0, 0, 0, 0], "at_400_°C_where_the_cycles_give_no_growth": {"left_on_each_nm2": {"Si*": 7.3}}}, "rev-vdW-DF2, if every adsorbate crowds every other": {"50 to 100 °C": "no growth of CoSi2", "125 to 200 °C": "no growth of CoSi2, with solid C favoured", "225 to 425 °C": "no growth of CoSi2, with solid Si3N4 favoured", "450 to 475 °C": "no growth of CoSi2, with solid C favoured", "500 to 650 °C": "no growth of CoSi2"}, "rev-vdW-DF2, if a metal atom can join or leave the film with one halogen, as at a kink": {"50 to 75 °C": "no growth of CoSi2, with solid C favoured", "100 °C": "no growth of CoSi2", "125 to 175 °C": "no growth of CoSi2, with solid C favoured", "200 to 425 °C": "no growth of CoSi2, with solid Si3N4 favoured", "450 °C": "no growth of CoSi2, with solid C favoured", "475 to 575 °C": "self-limited growth, off the film's composition, with solid C favoured", "600 to 650 °C": "self-limited growth, off the film's composition"}}, "one_simulated_cycle": {"about": "Cycle 100 of rev-vdW-DF2's simulation at 475 °C, on each nm². Only the largest amounts are given.", "doses": [{"dose": "Co(iPr-dad)2", "gases_given_off_less_taken_up": {"H2(g)": 0.92, "C2H2(g)": 0.64, "CH3CN(g)": 0.24, "Co(iPr-dad)2(g)": -0.24, "C2H4(g)": 0.05, "HCN(g)": 0.0098}, "left_after_its_purge": {"Co*": 2.1, "Co(CH3CH(CH3)NCHCNCH(CH3)CH3)*": 1.6, "N*": 0.81}, "change_in_solids": {}}, {"dose": "SiCl4", "gases_given_off_less_taken_up": {"SiCl4(g)": -0.11}, "left_after_its_purge": {"Co*": 2.0, "Co(CH3CH(CH3)NCHCNCH(CH3)CH3)*": 1.6, "N*": 0.8, "Cl*": 0.34, "CoCl*": 0.1}, "change_in_solids": {"CoSi(s)": 0.32, "Co2Si(s)": -0.2}}, {"dose": "H2", "gases_given_off_less_taken_up": {"NH3(g)": 0.45, "HCl(g)": 0.45, "C2H2(g)": 0.44, "H2(g)": -0.41, "CH3CN(g)": 0.24, "C2H4(g)": 0.14, "CH3CCH(g)": 0.086}, "left_after_its_purge": {"Co*": 2.1, "Co(CH3CH(CH3)NCHCNCH(CH3)CH3)*": 1.4, "N*": 0.59}, "change_in_solids": {"Co2Si(s)": 0.33, "CoSi(s)": -0.33}}]}, "simulated_window_up_to_400_°C": {"rev-vdW-DF2": "none", "r²SCAN+rVV10": "none", "optB88-vdW": "none", "RPBE": "none", "agreement": "No functional has one.", "rev-vdW-DF2, if every adsorbate crowds every other": "none", "rev-vdW-DF2, if the steps whose tops weren't found have no barrier": "none", "rev-vdW-DF2, if a metal atom can join or leave the film with one halogen, as at a kink": "none"}}